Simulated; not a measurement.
{"formula": "C7H5MnNO5", "space_group": "P2_1/c", "property": "magnetic ordering temperature, exchange couplings and magnons", "method": {"name": "r²SCAN+rVV10 fit to collinear orders' energies, with a classical Monte Carlo", "program": "The DFT code and UppASD 6.0.2", "known_error": "On insulators in our tests, it came within a quarter of the measured ordering temperature for 8 of 17, and was mostly too high."}, "notes": ["The couplings are from the energies of collinear orders, with the relaxed crystal held. 21 runs were made, in cells of up to 152 atoms. The k-meshes have 8 to 20 points.", "The magnons are from linear spin-wave theory without anisotropy.", "The Curie–Weiss temperature is much rougher than an ordering temperature, and can have the wrong sign where couplings compete.", "A coupling's neighbours are the number of such pairs that an atom of its first site has, on average.", "With the same couplings, quantum spins S would have mean-field and Curie–Weiss temperatures (S + 1)/S times as large as these classical ones.", "For Cr, Mn, Fe and Ni, r²SCAN's couplings are about 1.2 to 2.2 times too strong (judging by Alaei et al., arXiv:2504.15764). Classical spins order too low, which partly hides that in the temperature.", "The remaining notes are on the crystal's structure and ground state.", "Without a U, the gap in r²SCAN+rVV10 of a compound with moments on an open d shell can be several times too narrow.", "r²SCAN+rVV10 can choose the wrong magnetic order, or give one to a crystal that really has none."], "structure": {"cell": {"a": 6.528, "b": 14.673, "c": 9.281, "beta": 123.77}, "sites": [["N", "4e", 0.2255, 0.0897, 0.4657], ["H", "4e", 0.016, 0.654, 0.2669], ["H", "4e", 0.1706, 0.6466, 0.6052], ["H", "4e", 0.2107, 0.5107, 0.43], ["H", "4e", 0.3593, 0.6793, 0.5665], ["H", "4e", 0.4585, 0.013, 0.685], ["Mn", "4e", 0.3896, 0.2196, 0.6141], ["C", "4e", 0.0239, 0.5744, 0.793], ["C", "4e", 0.0449, 0.0883, 0.2965], ["C", "4e", 0.0616, 0.508, 0.2942], ["C", "4e", 0.1, 0.1627, 0.7934], ["C", "4e", 0.2184, 0.5734, 0.9677], ["C", "4e", 0.3094, 0.0098, 0.549], ["C", "4e", 0.3396, 0.66, 0.061], ["O", "4e", 0.1251, 0.1812, 0.9355], ["O", "4e", 0.1734, 0.2117, 0.7208], ["O", "4e", 0.3422, 0.6375, 0.6424], ["O", "4e", 0.364, 0.7205, 0.9725], ["O", "4e", 0.4106, 0.6673, 0.2163]], "relaxed_in": "r²SCAN+rVV10", "starting_structure": "a measured one from the Crystallography Open Database"}, "values": {"neel_temperature_K": 6.5, "mean_field_temperature_K": 12, "curie_weiss_temperature_K": -14, "model_keeps_the_order": true, "magnon_bandwidth_meV": 1.4, "fastest_magnon_speed_km_per_s": 0.89, "slowest_magnon_speed_km_per_s": 0.31, "mean_spins_with_what_they_induce_μB": {"Mn": 5.0}, "chief_couplings": [{"pair": "Mn–Mn", "distance_Å": 4.73, "neighbours": 2, "spins": "opposed", "J_meV": -1.28}, {"pair": "Mn–Mn", "distance_Å": 5.59, "neighbours": 2, "spins": "parallel", "J_meV": -0.03}, {"pair": "Mn–Mn", "distance_Å": 6.53, "neighbours": 2, "spins": "opposed", "J_meV": -0.04}, {"pair": "Mn–Mn", "distance_Å": 7.18, "neighbours": 1, "spins": "opposed", "J_meV": -0.15}, {"pair": "Mn–Mn", "distance_Å": 7.63, "neighbours": 2, "spins": "parallel", "J_meV": 0.04}, {"pair": "Mn–Mn", "distance_Å": 7.74, "neighbours": 1, "spins": "parallel", "J_meV": -0.19}, {"pair": "Mn–Mn", "distance_Å": 7.84, "neighbours": 2, "spins": "opposed", "J_meV": -0.11}, {"pair": "Mn–Mn", "distance_Å": 9.34, "neighbours": 2, "spins": "opposed", "J_meV": -0.17}]}, "ground_state": {"method": "r²SCAN+rVV10", "program": "dft", "energy_above_hull_meV_per_atom": 178, "magnetic_order": "antiferromagnetic"}, "notes_on_the_results": {"notes": ["They are fitted to E = −Σ J e·e over pairs of unit vectors, so a positive J favours parallel spins. There are 12 couplings, out to 9.3 Å, which take in those of longer bonds. Of the couplings, 4 are too small to tell from none, and taken as none. The fit misses the energies by 0.01 meV per spin, where those energies span 3.4 meV per spin.", "All of one atom's couplings add up to: Mn +3.18 meV. In such a sum each counts as positive where it favours this order. In the model, parallel spins lie 3.4 meV per spin above this order, with the structure held.", "In the model this order is stable against every small turn, so no spiral, canting or other order lies lower."]}, "run_times": {"this_property": ["r²SCAN+rVV10 single point, 21 runs (spin-polarised): from 20 s (76 atoms, 20 k-points) to 52 s (152 atoms, 12 k-points) on 16 vCPUs (AMD EPYC), summing to 12 min.", "UppASD, classical Heisenberg Monte Carlo temperature scan with the model's ground state and spin waves (8 spins and 56 couplings per cell, supercells of some thousands of spins): 21 s on 16 vCPUs (AMD EPYC).", "Together these used 3.4 vCPU-hours."]}}